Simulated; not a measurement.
{"formula": "Rb4Pa3NpO12", "space_group": "Im-3m", "property": "altermagnetism and spin splitting", "method": {"name": "r²SCAN", "program": "dft", "known_error": "Its classing of a given order agreed with a second analysis for all 137 antiferromagnets in our tests, so it is as sure as the calculated order and structure."}, "notes": ["These values belong to the calculated collinear order, which may well not be the real one, and another order would have others.", "In the calculated order, spins are opposed in half of the Np–Np pairs at 7.56 Å and in 2/3 at 8.74 Å. The real crystal's pattern can be another.", "The values leave out spin–orbit coupling.", "The remaining notes are on the crystal's structure and ground state.", "Few compounds of Pa have been made, so a missing competing phase is likelier than usual.", "A partly filled 5f shell has several states in r²SCAN, and a calculation can end in one that is up to 0.1 eV per atom above the lowest, with another gap and another ranking of the magnetic orders.", "The moments on neptunium are the spins alone, without the orbital moment, which opposes the spin and is usually as large or larger. The real moments on neptunium, and their order, may be quite different, or they may vanish.", "r²SCAN puts the filled 5f levels of neptunium too high and the empty ones too low, so the real gap may be much wider than r²SCAN's, as it was by 1.5 to 2 eV in our tests of three dioxides.", "With spin–orbit coupling a gap in r²SCAN is usually too narrow, so it needn't be nearer the real one than the gap without.", "r²SCAN can choose the wrong magnetic order, or give one to a crystal that really has none."], "caution": "The crystal's structure or ground state is in some doubt; see the notes after the results.", "values": {"is_altermagnet": false, "largest_spin_moment_within_a_sphere_μB": 1.83}, "structure": {"cell": {"a": 8.735}, "sites": [["Rb", "8c", 0.25, 0.25, 0.25], ["Pa", "6b", 0, 0.5, 0.5], ["Np", "2a", 0, 0, 0], ["O", "12d", 0.25, 0, 0.5], ["O", "12e", 0.2481, 0, 0]], "relaxed_in": "r²SCAN", "starting_structure": "a calculated one from the Alexandria database"}, "ground_state": {"method": "r²SCAN", "program": "dft", "energy_above_hull_meV_per_atom": 13, "magnetic_order": "antiferromagnetic"}, "notes_on_the_results": {"notes": ["It isn't an altermagnet, since a translation takes one spin's atoms to the other's, which makes the two spins' bands the same at every k-point. None of the orders that were searched is one.", "The remaining notes are on the crystal's structure and ground state.", "In its magnetic order, a distortion strains the crystal by up to 0.2% and shifts atoms by up to 0.08 Å, which is averaged out in the structure that is given.", "The ground state's band edges weren't searched for again with spin–orbit coupling, so its gap with that may be too wide."]}}